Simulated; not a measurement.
{"formula": "Ba2LaAg5S6", "space_group": "C2/m", "property": "Seebeck coefficient against doping and temperature", "of": {"carriers": "electrons"}, "method": {"name": "Boltzmann equation at a constant relaxation time, on r²SCAN's bands with spin–orbit coupling", "program": "The DFT code and BoltzTraP2 26.3.1", "known_error": "In our only tests with gaps over 1 eV in r²SCAN, on three oxides and TiCoSb, whose gaps reach 2.2 eV, it fell short of all 14 measured coefficients, typically by a third. Our checks add no k-points between the lines that a note describes, so a value can occasionally be off by several times what they show, above all where many bands cross near an edge, as in a supercell."}, "notes": ["Each mass is that of one parabolic band with as many electrons and the same conductivity or Seebeck coefficient.", "The values without an axis are for grains of all orientations side by side. In so low a symmetry the axes are the conductivity's principal ones, which are found anew at each doping and temperature.", "While one sign of carrier conducts, the coefficient depends on how the relaxation time changes with energy, and not on its length. The second set of values has scattering in proportion to the density of states, which in doped crystals missed measurements by more, nearly always falling short, and sometimes had the wrong sign.", "The highest power factor is sought among the dopings of 10¹⁷ to 10²¹ per cm³ that give the coefficient the carriers' own sign, and leave the Fermi level within 0.5 eV of the gap.", "Doping only moves the Fermi level in the static crystal's bands, which is crude at 10²¹ per cm³. Phonon drag and polarons are left out, and whether the crystal can be so doped or so heated isn't calculated.", "The remaining notes are on the crystal's structure and ground state.", "r²SCAN puts Cu's and Ag's filled d levels too high, so such a compound's gap is typically 0.6 to 1.1 eV too narrow, and can close."], "structure": {"cell": {"a": 14.033, "b": 4.266, "c": 11.261, "beta": 94.75}, "sites": [["Ag", "2a", 0, 0, 0], ["Ag", "4i", 0.0195, 0, 0.2533], ["Ag", "4i", 0.3563, 0, 0.0358], ["Ba", "4i", 0.251, 0, 0.709], ["La", "2d", 0, 0.5, 0.5], ["S", "4i", 0.1322, 0, 0.4477], ["S", "4i", 0.1581, 0, 0.0996], ["S", "4i", 0.414, 0, 0.2574]], "relaxed_in": "r²SCAN", "starting_structure": "a measured one from the Crystallography Open Database"}, "values": {"net_doping_per_cm3": [1e+18, 1e+19, 1e+20, 1e+21], "seebeck_coefficient_microvolt_per_K": {"300 K": [-474, -280, -111, -19], "600 K": [-561, -363, -175, -40], "900 K": [-608, -410, -217, -60]}, "seebeck_coefficient_with_scattering_by_density_of_states_microvolt_per_K": {"300 K": [-416, -225, -87, -5], "600 K": [-519, -323, -146, -13], "900 K": [-570, -372, -183, -21]}, "seebeck_coefficient_by_axis_microvolt_per_K": {"best conducting": {"300 K": [-483, -289, -117, -23], "600 K": [-568, -370, -179, -44], "900 K": [-613, -415, -220, -62]}, "second": {"300 K": [-469, -275, -108, -4], "600 K": [-556, -358, -170, -24], "900 K": [-600, -402, -208, -42]}, "third": {"300 K": [-429, -232, -50, -43], "600 K": [-516, -320, -149, -80], "900 K": [-614, -419, -250, -112]}}, "conductivity_over_relaxation_time_1e18_per_ohm_m_s": {"300 K": [0.04, 0.39, 3.5, 28], "600 K": [0.035, 0.35, 3.4, 27], "900 K": [0.033, 0.33, 3.2, 25]}, "conductivity_over_relaxation_time_by_axis_1e18_per_ohm_m_s": {"best conducting": {"300 K": [0.063, 0.63, 6.1, 50], "600 K": [0.06, 0.6, 5.9, 49], "900 K": [0.058, 0.58, 5.7, 47]}, "second": {"300 K": [0.048, 0.47, 4.1, 26], "600 K": [0.041, 0.41, 3.8, 25], "900 K": [0.037, 0.37, 3.5, 24]}, "third": {"300 K": [0.0081, 0.076, 0.42, 6.5], "600 K": [0.0048, 0.047, 0.34, 6.2], "900 K": [0.0041, 0.04, 0.36, 6.0]}}, "undoped_seebeck_coefficient_microvolt_per_K": {"900 K": -551}, "undoped_seebeck_coefficient_with_scattering_by_density_of_states_microvolt_per_K": {"900 K": -846}, "undoped_seebeck_coefficient_by_axis_microvolt_per_K": {"best conducting": {"900 K": -528}, "second": {"900 K": -693}, "third": {"900 K": 35}}, "undoped_conductivity_over_relaxation_time_1e18_per_ohm_m_s": {"900 K": 0.00016}, "undoped_conductivity_over_relaxation_time_by_axis_1e18_per_ohm_m_s": {"best conducting": {"900 K": 0.00029}, "second": {"900 K": 0.00017}, "third": {"900 K": 3e-05}}, "undoped_carriers_of_each_sign_per_cm3": {"900 K": 3700000000000000.0}, "fermi_level_above_the_conduction_band_bottom_eV": {"300 K": [-0.08, -0.01, 0.08, 0.41], "600 K": [-0.21, -0.09, 0.05, 0.4], "900 K": [-0.37, -0.19, 0.02, 0.39]}, "conductivity_mass_in_electron_masses": {"300 K": [0.71, 0.72, 0.79, 1.0], "600 K": [0.8, 0.8, 0.84, 1.1], "900 K": [0.85, 0.86, 0.88, 1.1]}, "seebeck_mass_in_electron_masses": {"300 K": [0.86, 0.86, 0.88, 0.62], "600 K": [0.84, 0.84, 0.83, 0.67], "900 K": [0.81, 0.81, 0.8, 0.68]}, "highest_power_factor_over_relaxation_time_1e10_W_per_m_K2_s": {"300 K": 4.6, "600 K": 10, "900 K": 16}, "doping_at_that_power_factor_per_cm3": {"300 K": 6e+19, "600 K": 1e+20, "900 K": 2e+20}, "seebeck_coefficient_at_that_power_factor_microvolt_per_K": {"300 K": -144, "600 K": -157, "900 K": -160}, "gap_of_these_bands_eV": 1.69}, "ground_state": {"method": "r²SCAN", "program": "dft", "energy_above_hull_meV_per_atom": 0, "magnetic_order": "none"}, "notes_on_the_results": {"notes": ["The bands have a gap of 1.69 eV, against a gap of 1.70 eV without spin–orbit coupling. r²SCAN puts empty f bands too low and filled ones too high, so these results would be unreliable if the narrow f bands of La lay near a band edge, which this calculation doesn't tell.", "Within 0.3 eV of their bottom, the conduction bands have minima at the zone-boundary point k = (1, 0, −0.5) (one valley) and at Γ (one valley, 0.23 eV higher). Here k is in the reciprocal axes of the conventional cell. Valleys with a barrier of under 15 meV between them count as one. Where two bands cross, the interpolation can make the crossing look like a valley.", "The sums count the calculated bands' states within 1.2 eV of the band edges, with BoltzTraP2's limit on the Fermi function's argument (fd._FD_XMAX) set to 60. For the second set, our script finds the mean squared velocity at each energy in bins of 0.005 meV, on up to eight randomly shifted k-meshes.", "BoltzTraP2 interpolated the bands from 1,394 k-points that symmetry leaves distinct, and misses further points near the edges by about 1 meV. The crystal's lattice planes lie up to 11.2 Å apart, so each k-point near a band edge was put on a line of 16 across the zone, at right angles to those planes. As a check, the sums were repeated with lines of half as many, and with a Fourier series that is smoother from one line to the next, each time with other random shifts. That changes the given tables of Seebeck coefficients and conductivities by 4% or less, with a coefficient's size taken as at least 86 μV/K and at most 500.", "The undoped values hang on the gap, and the coefficient above all on the assumption that electrons and holes have the same relaxation time. At 900 K they hold only for a perfect crystal, since a real one's defects can outnumber so few carriers. At 300 and 600 K so few carriers cross the gap that they aren't given."]}, "run_times": {"this_property": ["r²SCAN+SOC single point with band energies, 9 runs (14 atoms, 36 k-points): from 24 s (bands at 39 k-points) to 4.4 min (bands at 208 k-points) on 16 vCPUs, summing to 22 min.", "BoltzTraP2, band interpolation and Boltzmann transport, 3 runs (14 atoms, 12 bands): from 19 s (706 irreducible k-points) to 33 s (1,394 irreducible k-points) on 4 vCPUs (AMD EPYC), summing to 79 s.", "BoltzTraP2, band interpolation and search for valleys (14 atoms, 12 bands, 151 irreducible k-points): 2 s on 4 vCPUs (Intel Xeon).", "Together these used 6.1 vCPU-hours."]}}